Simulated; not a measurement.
{"material": "amorphous Ti₃₉Y₃₅Zr₂₆ oxide", "nominal_atomic_percent": {"O": 64.6, "Ti": 13.81, "Y": 12.39, "Zr": 9.2}, "how_its_cells_were_made": "The learned potential PET-MAD-S 1.6 cooled 6 melts of about 98 atoms (starting temperature 3600 to 4300 K) at 80 to 250 K/ps, with its pressure corrected to DFT's, to 45% of their starting temperature, and then to 300 K in a few ps. VASP, in r²SCAN+rVV10 without spin, then relaxed each glass's atoms and volume at 0 K. Springs kept the hot anions from pairing. So fast a quench leaves more disorder than a real glass has, and the composition may really crystallise or unmix.", "cells": 6, "density": {"method": "The volume that VASP's r²SCAN+rVV10 gave after the learned potential's quench.", "known_error": "It was 4% from the measured density (root mean square) in 45 oxide glasses and dense films.", "g_per_cm3": 4.82}, "thermal_conductivity": {"method": "Calculated by the harmonic theory of Allen and Feldman, in r²SCAN+rVV10 without spin, by our plane-wave PAW DFT code. That relaxed each cell's atoms again at its volume, to 0.003 eV/Å, and found its force constants by perturbation theory, at 500 eV and Γ. They were interpolated to 4×4×4 wavevectors, with the long-ranged forces of the Born charges. A mode's diffusivity sums its couplings to the others by the heat flux, and we gave that sum's delta function a Gaussian's standard deviation of 1.1 to 1.2 meV, which is four spacings of the lower half of the modes. The modes have Bose–Einstein statistics, and the structure is frozen at every temperature. Anharmonicity, the long free paths of sound waves, any electrons' heat and a film's interfaces are left out.", "known_error": "It usually reads low, and it failed its check on films. For about 55 bulk oxide glasses at room temperature, it gave a median 0.8 of the measured value, and 0.65 to 1.1 for eight in ten. About a quarter of those were measured as diffusivities, which we multiplied by our own heat capacities. For 19 oxide and nitride films the median was 0.8 too, but that range was 0.5 to 1.6, and it predicted the changes between one laboratory's films no better than assuming none. In–Zn and In–Ga–Zn oxides read 0.45 to 0.75, and no oxide of Hf or Zr could be checked. Other temperatures are nearly unchecked, and the cold values can be much lower still, as Si₃N₄'s was at 100 K.", "numerical_tests": "In tests on three to fourteen oxide cells each, other k-points, a higher cutoff or HSE06 moved the value at 300 K by under 2%. Twice the atoms moved Al₂O₃'s by 2%, and SiO₂'s by −1 ± 8%. VASP's force constants, with our own sum, agreed within 3% in two cells.", "cautions": ["Some of these results are doubtful; see the notes after them."], "at_300_k_w_per_m_k": 1.01, "its_standard_error_over_the_cells": 0.02, "by_cell_at_300_k_w_per_m_k": {"1": 1.08, "2": 0.981, "3": 1.02, "4": 0.982, "5": 1.02, "6": 0.956}, "thermal_diffusivity_at_300_k_mm2_per_s": 0.402, "by_temperature_w_per_m_k": {"100 K": 0.488, "150 K": 0.69, "200 K": 0.834, "250 K": 0.936, "300 K": 1.01, "400 K": 1.1, "500 K": 1.15, "600 K": 1.17}, "notes_on_the_results": {"cautions": ["In cell 1, some interpolated modes away from Γ are imaginary, and are left out.", "In cell 1, halving or doubling the Gaussian changes the value at 100 K by 15%."]}}, "minimum_thermal_conductivity": {"method": "Cahill and Pohl's formula, for comparison, with the speeds of sound from Voigt's averages of VASP's r²SCAN+rVV10 elastic constants. For those a learned potential proposed how the ions follow a strain.", "known_error": "For about 75 oxides and nitrides, the value at 300 K was a median 1.0 times the measured one, and 0.7 to 1.6 for eight in ten. Such cells' Young's moduli average about a fifth under the measured ones, so the speeds are probably a tenth low.", "longitudinal_and_transverse_speeds_km_per_s": [6.08, 3.11], "at_300_k_w_per_m_k": 1.1, "at_high_temperature_w_per_m_k": 1.3}, "thermodynamics": {"method": "Our harmonic sums over the same r²SCAN+rVV10 modes of our DFT code, at constant volume.", "known_error": "They weren't checked against measurements. They leave out anharmonicity, expansion, the glass transition and the configurational entropy.", "heat_capacity_j_per_g_k": {"100 K": 0.201, "150 K": 0.317, "200 K": 0.406, "250 K": 0.472, "300 K": 0.52, "400 K": 0.58, "500 K": 0.613, "600 K": 0.634}, "vibrational_entropy_at_300_k_j_per_k_and_mole_of_atoms": 18.9, "zero_point_energy_mev_per_atom": 68.5}, "vibrations": {"method": "Our sums over the same harmonic r²SCAN+rVV10 modes and Allen–Feldman diffusivities of our DFT code, with the cells pooled. A participation ratio is 1 where all atoms share a mode's energy equally.", "known_error": "They weren't checked against measurements. In four cells of various glasses, VASP's wavenumbers agreed within about 5 cm⁻¹ (root mean square). So small a cell describes the lowest band poorly, and overstates a localised mode's participation ratio.", "columns": ["per cent of the modes", "their mean diffusivity in mm²/s", "per cent of the conductivity at 300 K", "their mean participation ratio at Γ", "per cent of the infrared intensity at Γ, by the Born charges of every cell"], "by_wavenumber_per_cm": {"0 to 50": [1.1, 1.314, 4.7, 0.25, 0.2], "50 to 100": [5.4, 0.672, 11.8, 0.28, 0.9], "100 to 150": [8.8, 0.528, 14.8, 0.31, 2.2], "150 to 200": [9.1, 0.459, 13.0, 0.38, 4.6], "200 to 250": [9.2, 0.393, 10.8, 0.44, 6.8], "250 to 300": [8.9, 0.356, 9.1, 0.46, 9.7], "300 to 350": [8.6, 0.328, 7.6, 0.45, 11.1], "350 to 400": [8.0, 0.32, 6.5, 0.42, 12.8], "400 to 450": [7.7, 0.314, 5.7, 0.39, 11.4], "450 to 500": [7.2, 0.292, 4.6, 0.36, 9.4], "500 to 550": [6.3, 0.27, 3.4, 0.32, 9.7], "550 to 600": [5.0, 0.291, 2.6, 0.31, 7.1], "600 to 650": [3.8, 0.313, 1.9, 0.29, 4.5], "650 to 700": [3.2, 0.293, 1.4, 0.3, 3.5], "700 to 750": [2.7, 0.309, 1.1, 0.24, 2.1], "750 to 800": [2.6, 0.257, 0.8, 0.19, 2.1], "800 to 850": [1.9, 0.17, 0.3, 0.1, 1.4], "850 to 900": [0.6, 0.141, 0.1, 0.05, 0.6]}}, "dielectric_response": {"method": "Perturbation theory in r²SCAN+rVV10 by our DFT code, on a shifted 2×2×2 mesh, with the ions' part from the harmonic modes at Γ. One soft mode can dominate that part in a cell, so these are medians over every cell.", "known_error": "These weren't themselves checked against measurements. In 356 oxide cells both constants were a median 2% above those of a method in VASP, whose static constant erred by about 25% against measured oxides. That one was 1.6 to 1.8 times too high for five of nine films with much La or Zr, and only 0.4 to 0.6 of the four highest measured constants, those of Nb₂O₅, SrTa₂O₆, LaLuO₃ and a bismuth borate.", "electronic_dielectric_constant": 4.63, "static_dielectric_constant": 23.3, "mean_born_charges_e": {"O": -2.52, "Ti": 4.75, "Y": 3.99, "Zr": 5.21}}, "notes_on_the_results": {"remarks": ["2 of the 6 melts showed Bragg peaks at first, and ended amorphous only when cooled again, faster."]}, "run_times": ["r²SCAN+rVV10 relaxation, perturbation theory with a field and Allen–Feldman sums in our DFT code, 6 runs (96 to 99 atoms): 523 to 568 s each on 16 vCPUs (AMD EPYC)."]}